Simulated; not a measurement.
{"formula": "KAcSnS4", "space_group": "P2_1/m", "property": "refractive index and optical absorption", "method": {"name": "r²SCAN+rVV10 by independent particles, moved to HSE06's gap, without excitons, local fields, phonons or spin–orbit coupling", "program": "dft", "known_error": "In our tests on 54 crystals with direct gaps over 1.2 eV, it missed the refractive index measured below the gap by 3% on average, while Abbe numbers were about a quarter too high, and absorption near the edge was often only half the measured."}, "notes": ["The onsets share the error of HSE06's gap. In our tests on 150 semiconductors to which it gave 1 to 4 eV, HSE06 missed the measured gap by 0.3 eV on average, and was up to about 1 eV too narrow in ionic ones.", "The remaining notes are on the crystal's structure and ground state.", "The gap in r²SCAN+rVV10 is typically 20 to 30% too narrow, by our tests."], "structure": {"cell": {"a": 7.062, "b": 6.864, "c": 8.697, "beta": 107.27}, "sites": [["K", "2e", 0.2353, 0.25, 0.4356], ["Ac", "2e", 0.2666, 0.25, 0.9405], ["Sn", "2e", 0.7225, 0.25, 0.8047], ["S", "2e", 0.9205, 0.25, 0.0825], ["S", "2e", 0.9267, 0.25, 0.6349], ["S", "4f", 0.493, 0.5135, 0.7685]], "relaxed_in": "r²SCAN+rVV10", "starting_structure": "a calculated one from the Alexandria database"}, "values": {"refractive_index_at_long_wavelengths": 2.18, "electronic_permittivity": 4.74, "refractive_index_at_589_nm": 2.27, "refractive_index_at_589_nm_by_polarisation": {"at 29° from c": 2.22, "along b": 2.27, "at 12° from a": 2.32}, "birefringence_at_long_wavelengths": 0.08, "birefringence_at_589_nm": 0.095, "abbe_number": 17, "onset_of_direct_absorption_at_1_per_μm_eV": 3.34, "onset_above_band_gap_eV": 0.12, "onset_of_direct_absorption_at_10_per_μm_eV": 4.0, "direct_absorption_at_589_nm_per_μm": 0, "efficiency_of_an_ideal_solar_cell_0.5_μm_thick_by_direct_absorption_percent": 1.9}, "ground_state": {"method": "r²SCAN+rVV10", "program": "dft", "energy_above_hull_meV_per_atom": 23, "magnetic_order": "none"}, "notes_on_the_results": {"notes": ["Every transition is moved up by 0.60 eV, which makes the least direct gap 3.30 eV, as in HSE06. The band gap in HSE06 is 3.22 eV, and without phonons nothing is absorbed between the two.", "The transition across r²SCAN+rVV10's least direct gap, at Γ, is allowed: its Kane energy 2|p|²/m is 1.88 eV, as a mean over polarisations.", "Some polarisation reaches 1 per μm at 3.30 eV, and at 3.87 eV all of them do, a spread of 0.58 eV. The first polarisation lies along b and the last along c, 90° apart.", "Up to 10 eV, the mean ε₂, smoothed by 0.1 eV, has a peak of 9.7 at 6.8 eV."]}, "run_times": {"this_property": ["HSE06 single point with band energies (14 atoms, 24 k-points, bands at 3 k-points): 29 s on 32 vCPUs (Intel Xeon).", "r²SCAN+rVV10 single point with independent-particle optics, 2 runs (14 atoms, 48 k-points): 70 s (1 k-point for the optics, 55 empty bands) and 22 min (96 empty bands, k·p interpolation between the k-points) on 4 vCPUs (Intel Xeon).", "Together these used 1.8 vCPU-hours."]}}